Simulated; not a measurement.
{"formula": "LaYCo2Ga2", "space_group": "P-3m1", "property": "magnetic ordering temperature, exchange couplings and magnons", "method": {"name": "r²SCAN linear response, with a classical Monte Carlo", "program": "The DFT code and UppASD 6.0.2"}, "notes": ["The spins are turned slightly, with all the electrons free to relax, and the energy is mapped on E = −Σ J e·e over pairs of unit vectors, so a positive J favours parallel spins.", "The model leaves out anisotropy, which can hold a collinear order against a small gain.", "The Curie–Weiss temperature is much rougher than an ordering temperature, and can have the wrong sign where couplings compete.", "A coupling's neighbours are the number of such pairs that an atom of its first site has, on average.", "The remaining notes are on the crystal's structure and ground state.", "r²SCAN puts the magnetic metals Cr, Fe and Co too low in energy beside many of their compounds, so one that has been made can seem unstable, most of all where that element is among its competing phases."], "caution": "Some of these results are doubtful; see the notes after them.", "values": {"neel_temperature_K": null, "mean_field_temperature_K": null, "curie_weiss_temperature_K": -240, "model_keeps_the_order": false, "magnon_bandwidth_meV": null, "mean_spins_with_what_they_induce_μB": {"Co": 1.25}, "chief_couplings": [{"pair": "Co–Co", "distance_Å": 4.27, "neighbours": 3, "spins": "67% opposed", "J_meV": -16.1}, {"pair": "Co–Co", "distance_Å": 4.3, "neighbours": 2, "spins": "parallel", "J_meV": 6.3}, {"pair": "Co–Co", "distance_Å": 4.3, "neighbours": 4, "spins": "opposed", "J_meV": 1.1}, {"pair": "Co–Co", "distance_Å": 4.84, "neighbours": 1, "spins": "opposed", "J_meV": -6.4}, {"pair": "Co–Co", "distance_Å": 4.84, "neighbours": 2, "spins": "parallel", "J_meV": -3.0}, {"pair": "Co–Co", "distance_Å": 7.42, "neighbours": 4, "spins": "half opposed", "J_meV": -2.3}, {"pair": "Co–Co", "distance_Å": 7.42, "neighbours": 2, "spins": "opposed", "J_meV": -0.6}, {"pair": "Co–Co", "distance_Å": 7.44, "neighbours": 2, "spins": "parallel", "J_meV": 2.3}, {"pair": "Co–Co", "distance_Å": 7.44, "neighbours": 4, "spins": "opposed", "J_meV": -0.3}, {"pair": "Co–Co", "distance_Å": 7.77, "neighbours": 6, "spins": "33% opposed", "J_meV": -1.4}, {"pair": "Co–Co", "distance_Å": 8.75, "neighbours": 8, "spins": "parallel", "J_meV": 1.2}, {"pair": "Co–Co", "distance_Å": 8.75, "neighbours": 4, "spins": "opposed", "J_meV": 0.6}]}, "structure": {"cell": {"a": 4.297, "c": 7.625}, "sites": [["La", "1a", 0, 0, 0], ["Y", "1b", 0, 0, 0.5], ["Co", "2d", "1/3", "2/3", 0.2725], ["Ga", "2d", "1/3", "2/3", 0.7257]], "relaxed_in": "r²SCAN", "starting_structure": "a calculated one from the Alexandria database"}, "ground_state": {"method": "r²SCAN", "program": "dft", "energy_above_hull_meV_per_atom": 165, "magnetic_order": "antiferromagnetic"}, "notes_on_the_results": {"notes": ["The state that began with all its spins parallel has lost its moments, and lies 76 meV per spin above this order in r²SCAN, which is far more than parallel spins do in the model. So its spins don't follow the model, and none of these values can be relied on.", "In this calculation it is a metal.", "All of one atom's couplings add up to: Co +32.1 meV. In such a sum each counts as positive where it favours this order. The model fades them out between 12 and 24 Å, and each sum is of the faded ones, though the chief couplings are given whole. Pairs that the crystal's symmetry relates have different couplings in this order, which no Heisenberg model on a rigid lattice would give. One cause may be that the order strains the cell, so that the pairs' lengths differ from those listed by up to 0.10 Å. The couplings are therefore averaged, and then add up to: Co +6.90 meV. In the model, parallel spins lie 35 meV per spin above this order, with the structure held.", "Cooled in UppASD, the model ends in another collinear order, 73 meV per spin below this order. That gain is 95.5% of the cooled state's energy. In that state the Co–Co pairs at 4.27 Å that are parallel in this order have a mean cosine of −1.00, and the Co–Co pairs at 4.30 Å that are opposed in this order have a mean cosine of +1.00. That is for the averaged couplings. With those that were calculated, a small turn lowers this order's energy markedly, so a canted state or another order may lie lower.", "In a classical Monte Carlo (UppASD) the cooled state orders at 548 K, against 592 K in mean field. Since that state isn't the collinear order that was calculated, neither of its temperatures is given as a value. Couplings from small turns may not hold so far from the calculated order, so they suggest only that turning some spins would lower it.", "The response is on a k-mesh of 384 points, with a smearing of 0.1 eV.", "A metal's distant couplings converge slowly. In our test on 142 metals of up to 16 atoms, by the force theorem, a k-mesh 1.5 times as fine, with the couplings faded out by 36 Å, changed the mean-field temperature by a median 1%. It changed those stiffnesses and magnon speeds that we would give as values by a median 3%, and one in ten by over 14%, and it reversed the order's stability against small turns in 9 of the metals.", "The remaining notes are on the crystal's structure and ground state.", "Only some starts reach its moments, and DFT often gives such a metal moments that the real one lacks, so this one's may not be real.", "In its magnetic order, a distortion strains the crystal by up to 2.0% and shifts atoms by up to 0.04 Å, which is averaged out in the structure that is given."]}, "run_times": {"this_property": ["r²SCAN single point (12 atoms, 60 k-points, spin-polarised, light settings): 20 s on 4 vCPUs (AMD EPYC).", "r²SCAN single point with exchange couplings (12 atoms, 384 k-points, spin-polarised): 20 min on 16 vCPUs (Intel Xeon).", "UppASD, classical Heisenberg Monte Carlo temperature scan with the model's ground state (4 spins and 1,872 couplings per cell, supercells of some thousands of spins): 7.4 min on 2 vCPUs (AMD EPYC).", "Together these used 5.7 vCPU-hours."]}}